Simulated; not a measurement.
{"formula": "NaBa4B3N6", "space_group": "Im-3m", "property": "Seebeck coefficient against doping and temperature", "of": {"carriers": "electrons"}, "method": {"name": "Boltzmann equation at a constant relaxation time, on HSE06's bands with spin–orbit coupling", "program": "The DFT code and BoltzTraP2 26.3.1", "known_error": "In our only tests with gaps over 1 eV in r²SCAN, on three oxides and TiCoSb, whose gaps reach 2.2 eV, it fell short of all 14 measured coefficients, typically by a third. Our tests had bands that were fitted to HSE06's levels at fewer k-points."}, "notes": ["Each mass is that of one parabolic band with as many electrons and the same conductivity or Seebeck coefficient.", "While one sign of carrier conducts, the coefficient depends on how the relaxation time changes with energy, and not on its length. The second set of values has scattering in proportion to the density of states, which in doped crystals missed measurements by more, nearly always falling short, and sometimes had the wrong sign.", "Doping only moves the Fermi level in the static crystal's bands, which is crude at 10²¹ per cm³. Phonon drag and polarons are left out, and whether the crystal can be so doped or so heated isn't calculated.", "The remaining notes are on the crystal's structure and ground state.", "The gap in r²SCAN is typically 20 to 30% too narrow, by our tests."], "caution": "Some of these results are doubtful; see the notes after them.", "structure": {"cell": {"a": 7.913}, "sites": [["Na", "2a", 0, 0, 0], ["Ba", "8c", 0.25, 0.25, 0.25], ["B", "6b", 0, 0.5, 0.5], ["N", "12e", 0.3297, 0, 0]], "relaxed_in": "r²SCAN", "starting_structure": "a measured one from the Crystallography Open Database"}, "values": {"net_doping_per_cm3": [1e+18, 1e+19, 1e+20, 1e+21], "seebeck_coefficient_microvolt_per_K": {"300 K": [-376, -193, -94, -52], "600 K": [-525, -334, -189, -99], "900 K": [-637, -442, -267, -136]}, "seebeck_coefficient_with_scattering_by_density_of_states_microvolt_per_K": {"300 K": [-320, -138, 16, -11], "600 K": [-414, -220, -51, -21], "900 K": [-490, -293, -113, -33]}, "conductivity_over_relaxation_time_1e18_per_ohm_m_s": {"300 K": [0.071, 0.69, 5.7, 38], "600 K": [0.059, 0.57, 5.0, 36], "900 K": [0.047, 0.46, 4.3, 34]}, "fermi_level_above_the_conduction_band_bottom_eV": {"300 K": [-0.05, 0.03, 0.15, 0.34], "600 K": [-0.16, -0.04, 0.11, 0.33], "900 K": [-0.33, -0.15, 0.05, 0.3]}, "conductivity_mass_in_electron_masses": {"300 K": [0.4, 0.41, 0.5, 0.75], "600 K": [0.48, 0.49, 0.57, 0.78], "900 K": [0.6, 0.61, 0.65, 0.82]}, "seebeck_mass_in_electron_masses": {"300 K": [0.4, 0.42, 0.72, 1.7], "600 K": [0.64, 0.67, 0.94, 1.8], "900 K": [1.0, 1.0, 1.2, 1.8]}, "highest_power_factor_over_relaxation_time_1e10_W_per_m_K2_s": {"300 K": null, "600 K": 35, "900 K": 64}, "doping_at_that_power_factor_per_cm3": {"300 K": null, "600 K": 1e+21, "900 K": 1e+21}, "seebeck_coefficient_at_that_power_factor_microvolt_per_K": {"300 K": null, "600 K": -99, "900 K": -136}, "with_a_coefficient_of_at_least_100_microvolt_per_K": {"highest_power_factor_over_relaxation_time_1e10_W_per_m_K2_s": {"300 K": 4.0, "600 K": 35}, "doping_at_that_power_factor_per_cm3": {"300 K": 6e+19, "600 K": 1e+21}, "seebeck_coefficient_at_that_power_factor_microvolt_per_K": {"300 K": -100, "600 K": -100}}, "gap_of_these_bands_eV": 3.12}, "ground_state": {"method": "r²SCAN", "program": "dft", "energy_above_hull_meV_per_atom": 0, "magnetic_order": "none"}, "notes_on_the_results": {"notes": ["HSE06's levels were calculated at every k-point. A rough fit to them, from r²SCAN's bands, served only to choose the first of those k-points.", "The bands have a gap of 3.12 eV, against a gap of 2.51 eV in r²SCAN with spin–orbit coupling.", "Within 0.3 eV of their bottom, the conduction bands have minima at Γ (one valley) and at Γ (one valley, shared by 2 bands, 0.15 eV higher).", "The sums count the calculated bands' states within 1.2 eV of the band edges, with BoltzTraP2's limit on the Fermi function's argument (fd._FD_XMAX) set to 60. For the second set, our script finds the mean squared velocity at each energy in bins of 0.005 meV, on up to eight randomly shifted k-meshes.", "BoltzTraP2 interpolated the bands from 69 k-points that symmetry leaves distinct, and misses further points near the edges by about 1 meV. As a check, the sums were repeated with those further points in the interpolation, with other random shifts. That changes the given tables of Seebeck coefficients and conductivities by 2% or less, with a coefficient's size taken as at least 86 μV/K and at most 500. Any that it changes by over 10%, or doesn't give, is null, as is an axis's coefficient wherever its conductivity is. So is any mass or power factor that rests on one, or itself changes by over 10%, or whose best doping isn't settled.", "The highest power factor is sought among the dopings of 10¹⁷ to 10²¹ per cm³ that give the coefficient the carriers' own sign, and leave the Fermi level within 0.5 eV of the gap. At 600 and 900 K it is still rising at one of those limits. At 600 K its coefficient is under 100 μV/K in size, so the carriers' own conduction of heat would leave a poor thermoelectric."]}, "run_times": {"this_property": ["r²SCAN+SOC single point with band energies, 4 runs (14 atoms, 32 k-points): from 6 s (bands at 8 k-points) to 24 s (bands at 88 k-points) on 16 vCPUs (AMD EPYC), summing to 44 s.", "r²SCAN+SOC single point with band energies (14 atoms, 32 k-points, bands at 4 k-points): 14 s on 4 vCPUs (Intel Xeon).", "Gaussian-process model of a hybrid's correction to the bands, 5 runs: 1 to 2 s each on 4 vCPUs (AMD EPYC), summing to 7 s.", "HSE06+SOC single point with band energies, 4 runs (14 atoms, 3×3×3 k-mesh, light settings): from 62 s to 2.1 min (both of those: bands at 12 k-points) on 16 vCPUs, summing to 5.5 min.", "HSE06+SOC single point with band energies (14 atoms, 3×3×3 k-mesh, bands at 120 k-points, light settings): 12 min on 16 vCPUs (Intel Xeon).", "BoltzTraP2, band interpolation and Boltzmann transport, 2 runs (14 atoms, 9 bands): 13 s (69 irreducible k-points) and 19 s (109 irreducible k-points) on 4 vCPUs (AMD EPYC).", "BoltzTraP2, band interpolation and search for valleys (14 atoms, 9 bands, 69 irreducible k-points): 3 s on 4 vCPUs (AMD EPYC).", "Together these used 4.9 vCPU-hours."]}}